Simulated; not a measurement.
{"formula": "WSeS", "space_group": "P-6m2", "property": "Raman spectrum", "method": {"name": "harmonic modes at Γ, from force constants by displacements in r²SCAN+rVV10, and Born charges and Raman tensors by perturbation theory in r²SCAN, with Placzek's formula for a powder's areas at 532 nm and 300 K, off resonance", "program": "The DFT code, with our own scripts for the modes, their symmetries and their areas", "known_error": "In our tests on 40 insulators, half of 110 measured Raman lines were met within 1.4%, and nine in ten within 7%; the line of largest area was the one that is measured strongest in 8 of 10 crystals (whose spectra we took from memory), and no efficiency was set against a measured one."}, "notes": ["Strongest means of largest area. Widths aren't calculated, and a narrow line may stand taller.", "Only a few kinds of bond are examined in naming a mode's motion, so it may also stretch others.", "Polar modes are given at their transverse frequencies, with only the Raman area that is scattered within about 15 cm⁻¹ of those. Their longitudinal and oblique waves scatter at other frequencies, and are left out of the lines, the total and the shares.", "The values leave out spin–orbit coupling.", "The remaining notes are on the crystal's structure and ground state.", "With spin–orbit coupling a gap in r²SCAN+rVV10 is usually too narrow, so it needn't be nearer the real one than the gap without."], "caution": "Some of these results are doubtful; see the notes after them.", "values": {"lines_allowed_by_symmetry": 7, "strongest_line_cm-1": 255, "strongest_line_percent_of_area": 40, "strongest_line_efficiency_1e-9_per_cm_per_sr": 1900, "total_efficiency_1e-9_per_cm_per_sr": 4700, "lines": [{"frequency_cm-1": 24, "symmetry": "E′", "area_percent_of_strongest": null, "kinetic_energy_and_motion": "W 66%, Se 19%"}, {"frequency_cm-1": 177, "symmetry": "E″", "area_percent_of_strongest": "<1", "kinetic_energy_and_motion": "Se 100%; stretches W–Se"}, {"frequency_cm-1": 252, "symmetry": "E′", "area_percent_of_strongest": 18, "kinetic_energy_and_motion": "Se 54%, W 46%; stretches W–Se"}, {"frequency_cm-1": 255, "symmetry": "A1′", "area_percent_of_strongest": 100, "kinetic_energy_and_motion": "Se 100%; stretches W–Se"}, {"frequency_cm-1": 290, "symmetry": "E″", "area_percent_of_strongest": "<1", "kinetic_energy_and_motion": "S 100%; stretches W–S"}, {"frequency_cm-1": 346, "symmetry": "E′", "area_percent_of_strongest": 82, "kinetic_energy_and_motion": "S 74%, W 26%; stretches W–S"}, {"frequency_cm-1": 420, "symmetry": "A1′", "area_percent_of_strongest": 47, "kinetic_energy_and_motion": "S 100%; stretches W–S"}], "optical_modes_by_where_symmetry_allows_them": {"Raman": "2A1′ + 2E″", "infrared": "3A2″", "Raman and infrared": "3E′"}, "mean_electronic_permittivity": 11.31}, "structure": {"cell": {"a": 3.232, "c": 12.826}, "sites": [["W", "1a", 0, 0, 0], ["W", "1d", "1/3", "2/3", 0.5], ["Se", "2g", 0, 0, 0.3682], ["S", "2h", "1/3", "2/3", 0.1203]], "relaxed_in": "r²SCAN+rVV10", "starting_structure": "a calculated one from the Alexandria database"}, "ground_state": {"method": "r²SCAN+rVV10", "program": "dft", "energy_above_hull_meV_per_atom": 13, "magnetic_order": "none"}, "notes_on_the_results": {"notes": ["Its lines under 50 cm⁻¹ aren't counted among the strongest, in the shares or in the efficiencies. They lie close to the laser's own line, and their areas go nearly as the inverse square of an unsure frequency. As calculated, and in percent of the strongest line above 50 cm⁻¹, the area is 13 at 24 cm⁻¹.", "The line at 346 cm⁻¹ is 82% as strong as the strongest, so a small error could make them change places.", "In the vibration at 255 cm⁻¹, with the largest move of an atom taken as 0.1 Å, the first-order changes of length include +0.07 Å for W–Se (2.52 Å long).", "For the three strongest lines above 50 cm⁻¹, the sites with at least 15% of the kinetic energy are: Se (100%) in the A1′ line at 255 cm⁻¹; S (74%) and W1 (26%) in the E′ line at 346 cm⁻¹; S (100%) in the A1′ line at 420 cm⁻¹. An element's sites are numbered in the structure's order.", "With a least direct gap of only 0.98 eV in r²SCAN+rVV10, the Raman strengths are rough, and in our test a gap of 1.2 eV gave ZnO the wrong strongest line. They grow fast as a gap narrows, so any error in the gap shows in them, and a laser of 2.33 eV that is near the real gap, or above it, gives other strengths, by resonance.", "A separate calculation of its harmonic spectrum, by frozen waves, found no imaginary mode at its own wavevectors.", "The remaining notes are on the crystal's structure and ground state.", "The crystal's relaxation began in space group P3m1 with 6 atoms in the primitive cell, and ended within 0.03 Å of the higher symmetry of space group P-6m2.", "At its size, the gap in r²SCAN+rVV10 is typically 20 to 40% too narrow, by our tests, and can be under half the real one."]}, "run_times": {"this_property": ["r²SCAN+rVV10 finite-difference Γ-point phonons with their ground state (6 atoms, 300 k-points): 34 s on 16 vCPUs (AMD EPYC).", "r²SCAN DFPT permittivity and Born charges with their ground state (6 atoms, 300 k-points, further k-points of its own for the field's response): 14 s on 16 vCPUs (AMD EPYC).", "r²SCAN DFPT Raman tensors and χ⁽²⁾ with their ground state (6 atoms, 98 k-points, 784-point k-mesh for the density and further k-points of its own for the field's response): 85 s on 16 vCPUs (AMD EPYC).", "Together these used 35 vCPU-minutes."]}}